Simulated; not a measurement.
{"film": "amorphous In–Ga oxide (In:Ga = 1:5)", "defect": "one added H", "method": "Plane-wave PAW DFT in VASP 6.6.1, with the potentials In_d, Ga_d_GW, Zn, O and H, at 450 eV, in a periodic amorphous cell of about 72 metal atoms, made self-consistent at the one k-point (¼, ¼, ¼). Each run begins with a rough one in PBEsol, which in a charged cell gives a BRMIX warning, as it starts from neutral atoms. Every run is a single point at a structure that r²SCAN relaxed in our DFT code, in a cell that a learned potential had quenched. A defect's structure is a minimum from a search about one site. It needn't be the lowest there, nor its charge the stable one. The cell has one defect for about 100 O, and a uniform background cancels any charge. Its O are matched to the perfect film's by the least movement, which also names any vacant site, and a distance from the defect is from the nearest of that site and its H. r²SCAN and LAK are meta-GGAs, and HSE06 is a screened hybrid. A quadrupole coupling, as NMR sees it, is C_Q = eQV_zz/h, where V_zz is the largest principal value in size of the electric field gradient at the nucleus, with the atoms at rest and no spin. η is that tensor's asymmetry, from 0 to 1, and near 1 the sign of C_Q means little. Q is 2.85783 for ²H, −25.58 for ¹⁷O, 772 for ¹¹⁵In, 107 for ⁷¹Ga and 122 for ⁶⁷Zn, in mb (Pyykkö, Mol. Phys. 116, 1328, 2018), the last good to 8%. The cores are frozen, so their polarisation is left out. The atoms described are any H, any hydroxyl's O, the nearest metal to any H on metal and, where electrons are trapped, the nearby metal or pair of metals whose spheres gain most s electrons in r²SCAN. Beside an H, those must also match the metals that hold the electrons in our DFT code. If that leaves no O or no metal, the most changed one is added, which is that within 4 Å whose 1s level the defect moves most, up or down. In, Ga and Zn count as bonded to O within 2.65, 2.35 and 2.5 Å, and to H within 2.45, 2.2 and 2.25, and H to O within 1.3.", "film's_making": "The film is modelled by 8 cubic, periodic and stoichiometric cells of 180 atoms, with no surface and no hydrogen of their own. A learned potential cooled each from a melt, at 10 K/ps from 1,900 to 700 K, at no pressure. r²SCAN relaxed the cells to zero pressure, though a cube keeps a shear stress of about 1 GPa, and aged them: it put a vacancy (neutral, and +2) or a proton at each O, or a hydride beside each metal atom, relaxed, undid that and relaxed again, and kept any form that was over 0.04 eV lower with no O–O or metal–metal bond. A wider search can still find lower ones. A sputtered or ALD film isn't made so, and its structure may differ.", "known_errors": "Against PySCF's r²SCAN with all electrons in 11 small molecules, the gradients at In, Ga and Zn were on average 10 to 12% too small with the usual potentials, and 2 to 4% with semicore ones, which free the next s and p shells. With either they were about 4% too small at O, and 3% too large at H. In four cells of amorphous InGaZnO₄, semicore potentials raised In's by 10%, Ga's by 9% and Zn's by 4%. No value here is corrected for that. In five defects' cells with the usual potentials, a cutoff of 600 eV or four k-points moved an element's in r²SCAN by under 1% on average. No larger cell was tried, and no second code has repeated a film.", "lab_check": "Against seven measured couplings of Zn, Ga and O in crystalline oxides and hydroxides, r²SCAN's median miss was 20%, which misses our bar of 15%, LAK's 20% and HSE06's 18%. r²SCAN's were 20 to 26% too small at three Ga, 43% at the one Zn, and up to 17% too large at three O. With semicore potentials, which we tried afterwards, its median miss was 18%. We found none at In or H, or in a film.", "series": "Quadrupole couplings: added H atoms in amorphous In–Ga oxide (In:Ga = 1:5)", "cell": {"name": "cell 6, site 101", "atoms_with_no_defect": "In12 Ga60 O108", "side_Å": 13.13, "film's_density_g/cm³": 5.5}, "charge": "−1", "hydrogen_is": "a hydroxyl", "atoms_within_4_Å_of_the_defect_or_described_below,_by_their_numbers_in_this_cell,_xyz_in_Å": "H 180: 0.00 0.00 0.00; O 137: -0.35 0.86 0.30; O 129: 0.48 -1.98 0.48; Ga 50: 0.39 1.51 1.93; O 156: 2.05 0.44 1.45; Ga 58: -0.92 2.24 -0.85; Ga 15: 2.02 -1.41 1.38; O 101: -2.54 -0.56 -1.15; O 149: 2.35 0.80 -1.47; Ga 26: 0.61 -2.70 -1.24; Ga 34: -3.16 0.55 0.15; O 166: 1.74 -1.71 -2.31; Ga 44: 3.09 1.38 0.15; O 172: -0.16 0.67 3.47; O 122: -2.68 2.29 -0.35; O 86: -2.91 0.76 1.96; Ga 24: -2.45 -2.43 -1.09; O 109: -0.99 -2.83 -2.05; O 91: -1.40 2.12 -2.64; O 108: -1.04 2.98 1.90; In 5: -0.64 -2.99 2.09; O 174: 0.26 3.60 -0.90; O 133: -2.34 -2.81 0.74; In 4: -1.91 -0.69 3.23; O 167: 1.49 3.01 2.02; O 159: 3.21 -2.28 0.25", "about_this_form": ["Its H is bonded as at charge +1, and metals nearby trap the two further electrons. Except in Ga-rich films with no In, such forms nearly always lie over their site's form at +1 in HSE06, even with the Fermi level at the conduction edge.", "The film doesn't go back once this defect is undone, so its changes include a lasting rearrangement."], "nuclei": [{"nucleus": "²H of atom 180", "is": "a hydroxyl's H", "neighbours_(and_how_many_O_each_metal_has)": "nearest O at 0.972 and 2.09 Å; its O has Ga at 1.89 Å (4 O), Ga at 1.91 Å (5 O)", "C_Q_MHz": {"r²SCAN": 0.271, "LAK": 0.271, "HSE06": 0.273}, "η": {"r²SCAN": 0.09, "LAK": 0.09, "HSE06": 0.09}}, {"nucleus": "¹⁷O of atom 137", "is": "a hydroxyl's O", "neighbours_(and_how_many_O_each_metal_has)": "Ga at 1.89 Å (4 O), Ga at 1.91 Å (5 O); H at 0.972 Å", "from_the_defect_Å": 0.97, "in_the_perfect_film": "Ga at 1.84 Å (4 O), Ga at 1.88 Å (4 O), Ga at 1.95 Å (4 O)", "moved_from_there_Å": 0.49, "in_the_perfect_film_in_r²SCAN": {"C_Q_MHz": 5.46, "η": 0.17}, "C_Q_MHz": {"r²SCAN": 7.04, "LAK": 6.88, "HSE06": 7.15}, "η": {"r²SCAN": 0.81, "LAK": 0.89, "HSE06": 0.79}}, {"nucleus": "¹¹⁵In of atom 4", "is": "a metal with a share of the trapped electrons", "neighbours": "O at 2.15, 2.17 and 2.23 Å; nearest metal In at 2.86 Å", "from_the_defect_Å": 3.82, "in_the_perfect_film": "O at 2.07, 2.09, 2.10, 2.18 and 2.29 Å; nearest metal Ga at 3.24 Å", "moved_from_there_Å": 1.33, "s_electrons_gained_in_r²SCAN": 0.24, "in_the_perfect_film_in_r²SCAN": {"C_Q_MHz": -282, "η": 0.81}, "C_Q_MHz": {"r²SCAN": -291, "LAK": -304, "HSE06": -308}, "η": {"r²SCAN": 0.85, "LAK": 0.79, "HSE06": 0.82}}, {"nucleus": "¹¹⁵In of atom 5", "is": "a metal with a share of the trapped electrons", "neighbours": "O at 2.18, 2.19, 2.19, 2.21 and 2.53 Å; nearest metal In at 2.86 Å", "from_the_defect_Å": 3.7, "in_the_perfect_film": "O at 2.13, 2.13, 2.13, 2.15, 2.27 and 2.60 Å; nearest metal Ga at 3.10 Å", "moved_from_there_Å": 0.4, "s_electrons_gained_in_r²SCAN": 0.07, "in_the_perfect_film_in_r²SCAN": {"C_Q_MHz": -179, "η": 0.86}, "C_Q_MHz": {"r²SCAN": 185, "LAK": 189, "HSE06": 194}, "η": {"r²SCAN": 0.53, "LAK": 0.54, "HSE06": 0.55}}], "other_atoms_within_4_Å": {"columns": "the atom (and its neighbours), its distance from the defect in Å, C_Q in MHz in the perfect film in r²SCAN, the same here in r²SCAN, LAK and HSE06, and η here in r²SCAN", "rows": ["O 129 (InGa2) 2.09 5.45 3.92 3.65 4.07 0.74", "Ga 50 (5 O, was 4 O) 2.48 9.3 -10.5 -10.9 -11.0 0.99", "O 156 (Ga3) 2.55 5.70 5.47 5.08 5.65 0.58", "Ga 58 (4 O) 2.57 22.5 24.0 23.8 24.8 0.82", "Ga 15 (4 O) 2.82 12.9 12.0 12.0 12.5 0.16", "O 101 (InGa2) 2.85 5.37 5.11 4.76 5.30 0.59", "O 149 (InGa2) 2.89 -5.02 -4.80 -4.55 -4.93 0.74", "Ga 26 (4 O) 3.03 5.3 -8.0 -7.9 -8.5 0.62", "Ga 34 (4 O) 3.21 21.2 -17.9 -17.9 -18.7 0.33", "O 166 (InGa2) 3.36 5.87 5.83 5.41 6.06 0.36", "Ga 44 (4 O) 3.39 -19.2 -15.3 -15.4 -16.0 0.20", "O 172 (InGa2) 3.54 5.46 5.98 5.57 6.22 0.34", "O 122 (Ga3, was Ga2) 3.54 -5.76 3.20 3.07 3.29 0.76", "O 86 (InGa2, was In2Ga) 3.59 4.80 5.83 5.44 6.01 0.22", "Ga 24 (4 O) 3.62 -16.9 -19.5 -19.4 -20.3 0.53", "O 109 (Ga2, was InGa2) 3.63 4.48 -4.29 -4.01 -4.49 0.95", "O 91 (In2Ga2, was InGa2) 3.66 5.20 2.70 2.53 2.77 0.77", "O 108 (Ga3) 3.68 6.08 4.76 4.45 4.93 0.62", "O 174 (InGa2) 3.72 5.99 5.68 5.34 5.86 0.86", "O 133 (InGa2) 3.73 4.32 4.75 4.37 5.00 0.58", "O 167 (Ga3) 3.92 5.05 3.34 3.20 3.42 0.55", "O 159 (InGa2) 3.95 6.06 5.90 5.57 6.07 0.55"]}, "run_times": ["r²SCAN ground state, with core levels and field gradients, in VASP, 2 runs (180 to 181 atoms): 748 to 957 s each on 16 vCPUs (AMD EPYC, Intel Xeon).", "LAK ground state, with core levels and field gradients, in VASP (181 atoms): 1,089 s on 16 vCPUs (Intel Xeon).", "HSE06 ground state, with core levels and field gradients, in VASP (181 atoms): 3,349 s on 16 vCPUs (AMD EPYC)."]}